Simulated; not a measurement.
{"formula": "MgZn2F6", "space_group": "P-31m", "property": "Seebeck coefficient against doping and temperature", "of": {"carriers": "holes"}, "method": {"name": "Boltzmann equation at a constant relaxation time, on HSE06's bands with spin–orbit coupling, as our own script fitted them to its levels and r²SCAN's", "program": "The DFT code and BoltzTraP2 26.3.1", "known_error": "In our only tests with gaps over 1 eV in r²SCAN, on three oxides and TiCoSb, whose gaps reach 2.2 eV, it fell short of all 14 measured coefficients, typically by a third."}, "notes": ["BoltzTraP2 interpolated the bands from 118 k-points that symmetry leaves distinct, and misses further points near the edges by about 1 meV.", "Each mass is that of one parabolic band with as many holes and the same conductivity or Seebeck coefficient.", "The values without an axis are for grains of all orientations side by side.", "While one sign of carrier conducts, the coefficient depends on how the relaxation time changes with energy, and not on its length. The second set of values has scattering in proportion to the density of states, which in doped crystals missed measurements by more, nearly always falling short, and sometimes had the wrong sign.", "Doping only moves the Fermi level in the static crystal's bands, which is crude at 10²¹ per cm³. Phonon drag and polarons are left out, and whether the crystal can be so doped or so heated isn't calculated.", "The remaining notes are on the crystal's structure and ground state.", "The gap of a halide in r²SCAN is typically 25 to 35% too narrow, by our tests."], "caution": "Some of these results are doubtful; see the notes after them.", "structure": {"cell": {"a": 5.097, "c": 4.436}, "sites": [["Mg", "1a", 0, 0, 0], ["Zn", "2d", "1/3", "2/3", 0.5], ["F", "6k", 0.3277, 0, 0.2547]], "relaxed_in": "r²SCAN", "starting_structure": "a calculated one, made by putting other elements into a structure from the Materials Project or the Crystallography Open Database and relaxing it with the learned potential PET-OMat"}, "values": {"net_doping_per_cm3": [1e+18, 1e+19, 1e+20, 1e+21], "seebeck_coefficient_microvolt_per_K": {"300 K": [687, 489, 297, 146], "600 K": [812, 614, 417, 230], "900 K": [873, 675, 477, 283]}, "seebeck_coefficient_with_scattering_by_density_of_states_microvolt_per_K": {"300 K": [601, 404, 210, 47], "600 K": [714, 516, 319, 135], "900 K": [786, 587, 390, 198]}, "seebeck_coefficient_by_axis_microvolt_per_K": {"a": {"300 K": [684, 486, 294, 140], "600 K": [804, 606, 409, 221], "900 K": [862, 664, 466, 272]}, "c": {"300 K": [701, 504, 313, 170], "600 K": [840, 642, 445, 258], "900 K": [904, 706, 508, 314]}}, "conductivity_over_relaxation_time_1e18_per_ohm_m_s": {"300 K": [0.01, 0.1, 1.0, 8.5], "600 K": [0.0068, 0.068, 0.67, 6.1], "900 K": [0.0049, 0.049, 0.49, 4.6]}, "conductivity_over_relaxation_time_by_axis_1e18_per_ohm_m_s": {"a": {"300 K": [0.013, 0.13, 1.2, 10], "600 K": [0.0079, 0.079, 0.78, 7.0], "900 K": [0.0055, 0.055, 0.54, 5.1]}, "c": {"300 K": [0.0057, 0.057, 0.56, 5.1], "600 K": [0.0045, 0.045, 0.45, 4.3], "900 K": [0.0037, 0.037, 0.37, 3.6]}}, "fermi_level_below_the_valence_band_top_eV": {"300 K": [-0.14, -0.08, -0.02, 0.06], "600 K": [-0.36, -0.24, -0.12, 0.01], "900 K": [-0.61, -0.43, -0.25, -0.06]}, "conductivity_mass_in_electron_masses": {"300 K": [2.7, 2.7, 2.8, 3.3], "600 K": [4.2, 4.2, 4.2, 4.6], "900 K": [5.8, 5.8, 5.8, 6.1]}, "seebeck_mass_in_electron_masses": {"300 K": [4.5, 4.5, 4.6, 5.9], "600 K": [5.9, 5.9, 5.9, 6.2], "900 K": [6.3, 6.3, 6.3, 6.4]}, "highest_power_factor_over_relaxation_time_1e10_W_per_m_K2_s": {"300 K": 18, "600 K": 32, "900 K": 37}, "doping_at_that_power_factor_per_cm3": {"300 K": 1e+21, "600 K": 1e+21, "900 K": 1e+21}, "seebeck_coefficient_at_that_power_factor_microvolt_per_K": {"300 K": 146, "600 K": 230, "900 K": 283}, "gap_of_these_bands_eV": 7.06}, "ground_state": {"method": "r²SCAN", "program": "dft", "energy_above_hull_meV_per_atom": 32, "magnetic_order": "none"}, "notes_on_the_results": {"notes": ["The bands are r²SCAN's, corrected by a fit to HSE06's own levels at 47 k-points. Near the edges the fit misses a point that is left out of it by about 4 meV, on average.", "The bands have a gap of 7.06 eV, against a gap of 5.33 eV in r²SCAN with spin–orbit coupling.", "Within 0.3 eV of their top, the valence bands have maxima at a point near k = (0.67, −0.33, 0.11) (2 valleys), at A (one valley, shared by 2 bands, 0.10 eV lower), at a point near k = (0.58, −0.17, 0.24) (2 valleys, 0.26 eV lower) and at a point near k = (0.67, −0.33, 0.23) (2 valleys, 0.27 eV lower). Here k is in the reciprocal axes of the conventional cell. Valleys with a barrier of under 15 meV between them count as one.", "The highest power factor is sought among the dopings of 10¹⁷ to 10²¹ per cm³ that give the coefficient the carriers' own sign, and leave the Fermi level within 0.5 eV of the gap. At 300, 600 and 900 K it is still rising at one of those limits.", "The remaining notes are on the crystal's structure and ground state.", "Another structure of this formula, one from Alexandria in space group P4_2/mnm, lies 30 meV per atom below the crystal."]}, "run_times": {"this_property": ["r²SCAN+SOC single point with band energies, 3 runs (9 atoms, 96 k-points): from 5 s (bands at 60 k-points) to 6 s (bands at 70 k-points) on 16 vCPUs (AMD EPYC), summing to 16 s.", "r²SCAN+SOC single point with band energies (9 atoms, 96 k-points, bands at 13 k-points): 6 s on 4 vCPUs (AMD EPYC).", "Gaussian-process model of a hybrid's correction to the bands, 3 runs: 1 s each on 4 vCPUs (AMD EPYC), summing to 3 s.", "HSE06+SOC single point with band energies, 2 runs (9 atoms, 4×4×4 k-mesh, light settings): 36 s (bands at 19 k-points) and 39 s (bands at 15 k-points) on 16 vCPUs (AMD EPYC).", "BoltzTraP2, band interpolation and Boltzmann transport (9 atoms, 8 bands, 118 irreducible k-points): 9 s on 4 vCPUs (AMD EPYC).", "BoltzTraP2, band interpolation and search for valleys (9 atoms, 8 bands, 118 irreducible k-points): 3 s on 4 vCPUs (AMD EPYC).", "Together these used 26 vCPU-minutes."]}}